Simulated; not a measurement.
{"material": "amorphous As₄₆Se₁₉Te₁₉S₁₆", "family": "infrared chalcogenide glasses", "design": {"base": "As", "second": "S", "second_percent": 16, "third": "Te", "third_percent": 19, "fourth": "Se", "fourth_percent": 19}, "nominal_atomic_percent": {"As": 46.0, "S": 16.0, "Se": 19.0, "Te": 19.0}, "method": "One cell of this glass, which learned potentials quenched from the melt and DFT then relaxed. One cell's values scatter about the glass's. The melts were cooled under a load, which was chosen to bring six trial glasses near their measured densities. So fast a quench leaves more disorder than a real glass has, and the composition may really crystallise or unmix. VASP then calculated the cells in r²SCAN+rVV10 at one k-point, without spin. A cell counts as relaxed if no force is over 0.15 eV/Å. A learned potential proposes how the ions follow a strain or a field, and directions in which it slides are pinned. That can leave one cell's modulus a fifth too high. The moduli are Voigt's averages, an upper bound. Neighbours are counted within 0.4 Å of the sum of their covalent radii but not across four-membered rings, and their means are over the atoms. The mean bond length averages each kind of bond's median. The formation energy is from the elements' crystals and molecules, whose runs had their own cutoff and k-meshes, with no correction. The electrons' responses are plain r²SCAN's. The spectrum is of independent electrons on a finer mesh, with the empty bands raised by HSE06's shift. Tauc's line is fitted where α is 100,000 to 400,000 per cm. The index is at 1550 nm, from that spectrum alone. The index leaves out the defects' absorption, below the Tauc gap or under 0.25 eV in r²SCAN. A nearly gapless cell's index can be a fifth from the others'.", "check_against_measurements": {"summary": "Against measurements on chalcogenide films and glasses, this method's mean error, and its root-mean-square error in a change, were: density 3% low and 4% (32 cases, and 1 with no value); Young's modulus 14% low and 20% (32 cases); index 7% high and 11% (18 cases); dielectric constant κ 4% high and 24% (8 cases, and 2 with no value); Tauc gap 22% low and 29% (27 cases). Over amorphous materials of all sorts, they were 1% high and 2% for 50 bond lengths, and 1% high and 13% for 53 coordination numbers. Between like materials the Tauc gap did no better than predicting no change. There were too few cases to judge dielectric constant κ. No formation energy or thermal conductivity was compared.", "properties": {"density": {"bar": "met", "least_change_taken_as_resolved": "10%"}, "Young's modulus": {"bar": "missed, with an error in a change of 20%, against a bar of 13% and 44% for predicting no change", "least_change_taken_as_resolved": "22%"}, "refractive index": {"bar": "missed, with an error in a change of 11%, against a bar of 3.5% and 22% for predicting no change", "least_change_taken_as_resolved": "13%"}, "mean bond length": {"bar": "missed, with an error in a change of 2.7% among films, against a bar of 2% and 22% for predicting no change", "least_change_taken_as_resolved": "4%"}, "mean coordination number": {"bar": "missed, with an error in a change of 13% (15% among films), against a bar of 10% and 69% for predicting no change", "least_change_taken_as_resolved": "17%"}}, "failed": {"Tauc gap, between like materials": "an error in a change of 29%, against a bar of 9% and 24% for predicting no change"}}, "atoms_in_the_cell": {"As": 46, "S": 16, "Se": 19, "Te": 19}, "density_g_per_cm3": 4.443, "youngs_modulus_gpa": 16.183, "mean_coordination": 2.46, "mean_bond_length_angstrom": 2.467, "formation_energy_ev_per_atom": 0.02, "static_dielectric_constant": 12.19, "refractive_index": 3.092, "tauc_gap_ev": 1.387, "bulk_modulus_gpa": 13.349, "shear_modulus_gpa": 6.234, "electronic_dielectric_constant": 8.916, "hse06_gap_between_levels_at_gamma_ev": 1.531, "failures": [], "structure_from_the_learned_potential": {"cubic_cell_side_angstrom": 14.299, "positions_angstrom": {"As": [[0.24, 11.733, 10.678], [6.338, 14.068, 2.841], [1.747, 3.292, 5.838], [12.057, 13.991, 11.34], [12.721, 4.106, 3.977], [5.369, 2.007, 14.095], [1.719, 6.679, 12.907], [4.156, 9.012, 4.428], [9.799, 3.844, 11.487], [7.461, 7.76, 14.023], [13.91, 11.664, 7.144], [4.4, 1.646, 8.251], [8.883, 3.107, 3.84], [13.943, 6.977, 11.635], [9.243, 7.136, 9.337], [5.131, 1.311, 5.915], [2.741, 1.061, 11.516], [0.679, 8.82, 5.965], [5.025, 7.866, 13.374], [12.516, 11.537, 9.183], [3.846, 4.588, 6.255], [1.403, 6.59, 5.214], [1.982, 3.421, 11.747], [2.558, 6.757, 10.532], [12.167, 3.212, 10.924], [12.42, 6.664, 0.374], [4.55, 13.198, 5.948], [5.434, 7.842, 6.255], [13.72, 13.348, 0.303], [8.375, 7.387, 4.363], [0.816, 10.686, 2.597], [6.916, 12.788, 6.795], [7.233, 13.722, 10.883], [6.453, 9.015, 9.401], [10.135, 13.02, 2.658], [13.068, 3.566, 7.548], [0.868, 4.652, 14.183], [4.336, 4.239, 11.683], [7.678, 9.732, 1.349], [11.091, 13.542, 6.311], [10.249, 9.467, 7.618], [5.857, 4.924, 3.605], [7.632, 10.92, 12.67], [10.198, 5.757, 7.436], [8.324, 14.224, 14.05], [5.094, 1.856, 11.626]], "S": [[10.774, 7.699, 6.28], [4.628, 3.902, 8.239], [9.064, 11.058, 0.172], [2.477, 10.084, 5.524], [4.72, 9.146, 7.936], [6.483, 7.06, 3.085], [12.861, 8.328, 13.153], [0.972, 8.376, 10.381], [12.105, 1.595, 12.561], [11.176, 0.059, 4.175], [13.327, 13.821, 6.699], [14.251, 13.975, 10.794], [2.741, 6.421, 7.022], [9.367, 0.606, 1.647], [12.196, 5.475, 8.445], [12.967, 4.759, 13.518]], "Se": [[2.942, 7.177, 3.494], [12.997, 2.456, 2.245], [4.785, 4.404, 14.05], [12.056, 1.864, 8.937], [13.049, 11.643, 1.889], [7.791, 2.198, 13.539], [10.193, 6.208, 11.318], [0.169, 6.32, 1.626], [6.894, 6.593, 9.337], [12.125, 12.333, 13.092], [8.91, 11.933, 10.91], [11.605, 2.876, 5.781], [7.415, 9.17, 5.719], [4.415, 12.804, 3.574], [8.487, 8.763, 12.133], [12.195, 9.184, 9.07], [7.269, 3.648, 2.118], [6.155, 13.327, 0.543], [7.423, 0.849, 6.469]], "Te": [[1.426, 9.499, 0.25], [10.514, 4.937, 2.827], [4.726, 9.531, 11.361], [1.901, 1.263, 7.469], [13.564, 8.911, 3.735], [2.205, 1.125, 14.093], [7.912, 12.192, 3.811], [4.182, 9.673, 0.789], [9.756, 8.747, 2.56], [8.324, 3.328, 9.372], [1.849, 11.856, 8.604], [7.407, 4.37, 5.68], [11.127, 10.994, 5.571], [1.32, 4.589, 9.517], [5.532, 12.723, 9.145], [0.409, 0.901, 3.301], [1.922, 12.565, 14.13], [9.15, 0.725, 9.64], [2.609, 2.503, 3.442]]}}, "structure_relaxed_by_dft": {"cubic_cell_side_angstrom": 14.336, "positions_angstrom": {"As": [[0.21, 11.785, 10.773], [6.289, 14.085, 2.821], [1.74, 3.282, 5.829], [12.101, 14.093, 11.451], [12.78, 3.979, 4.094], [5.552, 1.951, 14.067], [1.563, 6.296, 13.177], [4.04, 9.067, 4.433], [9.76, 3.844, 11.484], [7.452, 7.82, 14.001], [14.077, 11.734, 7.19], [4.551, 1.692, 8.221], [8.938, 3.226, 3.78], [13.91, 6.968, 11.891], [9.204, 7.235, 9.364], [5.242, 1.331, 5.871], [2.957, 1.034, 11.377], [0.524, 8.737, 5.897], [5.07, 8.005, 13.113], [12.582, 11.667, 9.186], [3.843, 4.597, 6.252], [1.383, 6.571, 5.134], [2.297, 3.418, 11.73], [2.429, 6.573, 10.717], [12.205, 3.298, 11.04], [12.266, 6.851, 0.6], [4.615, 13.257, 6.022], [5.302, 7.836, 6.263], [13.83, 13.376, 0.296], [8.288, 7.415, 4.419], [0.898, 10.474, 2.419], [7.042, 12.832, 6.652], [7.393, 13.786, 10.869], [6.479, 9.187, 9.238], [10.102, 12.933, 2.937], [13.075, 3.688, 7.598], [0.244, 4.414, 14.304], [4.709, 4.22, 11.554], [7.648, 9.799, 1.308], [11.224, 13.46, 6.484], [10.324, 9.566, 7.651], [5.836, 4.972, 3.506], [7.837, 11.048, 12.691], [10.17, 5.837, 7.493], [8.412, 14.08, 14.172], [5.337, 1.779, 11.574]], "S": [[10.762, 7.761, 6.307], [4.557, 3.95, 8.28], [9.229, 11.043, 0.277], [2.289, 10.071, 5.522], [4.633, 9.214, 7.93], [6.377, 7.175, 3.15], [12.866, 8.41, 13.383], [0.986, 8.308, 10.659], [12.204, 1.67, 12.665], [10.822, 0.113, 4.477], [13.488, 13.837, 6.527], [14.31, 14.028, 10.931], [2.752, 6.474, 6.936], [9.387, 0.433, 1.762], [12.148, 5.557, 8.55], [12.432, 4.928, 13.685]], "Se": [[2.862, 7.288, 3.382], [12.924, 2.312, 2.359], [4.953, 4.343, 13.959], [12.255, 1.929, 9.056], [13.222, 11.72, 1.978], [8.012, 2.042, 13.602], [10.086, 6.233, 11.34], [14.306, 6.096, 1.747], [6.858, 6.743, 9.324], [12.142, 12.401, 13.179], [9.081, 11.964, 10.869], [11.543, 2.897, 5.918], [7.35, 9.128, 5.86], [4.303, 12.945, 3.619], [8.564, 8.822, 12.17], [12.271, 9.295, 9.093], [7.399, 3.868, 2.019], [6.162, 13.267, 0.537], [7.558, 0.847, 6.29]], "Te": [[1.399, 9.383, 0.039], [10.668, 5.071, 3.012], [5.025, 9.961, 11.346], [2.067, 1.201, 7.371], [13.527, 8.83, 3.59], [2.393, 1.013, 13.926], [7.726, 12.096, 3.801], [4.147, 9.627, 0.613], [9.649, 8.835, 2.654], [8.407, 3.331, 9.315], [1.897, 11.961, 8.752], [7.305, 4.331, 5.593], [11.281, 10.979, 5.571], [1.207, 4.513, 9.593], [5.649, 12.866, 9.123], [0.529, 0.895, 3.203], [1.965, 12.545, 14.1], [9.284, 0.751, 9.571], [2.524, 2.747, 3.333]]}}, "run_times": ["melt and quench on a learned NEP in LAMMPS, and an anneal on PET-MAD-S 1.6, 6 runs (100 atoms): 1,164 to 1,198 s each on 4 vCPUs (AMD EPYC).", "r²SCAN+rVV10 relaxation in VASP, 6 runs (100 atoms): 826 to 1,641 s each on 16 vCPUs (AMD EPYC).", "r²SCAN response to a field in VASP, 4 runs (100 atoms): 2,037 to 7,406 s each on 16 vCPUs (AMD EPYC).", "r²SCAN+rVV10 force constants in VASP, 4 runs (100 atoms): 490 to 729 s each on 16 vCPUs (AMD EPYC, Intel Xeon).", "r²SCAN+rVV10 elastic constants in VASP, 6 runs (100 atoms): 923 to 1,245 s each on 16 vCPUs (AMD EPYC).", "HSE06 levels in VASP, 4 runs (100 atoms): 208 to 259 s each on 16 vCPUs (AMD EPYC).", "r²SCAN optical spectrum in VASP, 4 runs (100 atoms): 565 to 2,034 s each on 16 vCPUs (AMD EPYC, Intel Xeon)."]}